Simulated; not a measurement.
{"formula": "VO", "space_group": "Pmmn", "property": "infrared spectrum", "method": {"name": "r²SCAN+U (U = 1 eV on V), from the harmonic vibrations at Γ and the Born charges, with those charges from Berry phases, and with the electronic permittivity in HSE06", "program": "dft", "known_error": "In our tests of r²SCAN on 200 measured infrared and Raman lines of 41 crystals, half of the frequencies were within 1.6% and nine in ten within 7%, soft ones worst, but no intensity was compared with a measurement; none of those tests was on a magnet."}, "notes": ["In our tests HSE06's electronic permittivity was 5% below the measured one in MnO, and 7 to 25% below PBEsol+U's in four oxides.", "By symmetry, the optical modes are 2Ag + 2B2g + 2B3g, seen in Raman spectra alone; and B1u + B2u + B3u, seen in infrared spectra alone.", "Only a few kinds of bond are examined in naming a mode's motion, so it may also stretch others.", "The lines are at their harmonic, transverse frequencies. Stability away from Γ wasn't calculated. Intensities are areas, averaged over directions and for a mole of the formula as it's written. A relative one has the largest as 100, and is null where symmetry forbids the line. Brackets give the direction of the field that is absorbed. Only the main shares of the kinetic energy are given.", "The remaining notes are on the crystal's structure and ground state.", "In our tests on oxides, the gap in r²SCAN with a U missed measured ones by 0.5 eV on average, and was about as often too wide as too narrow.", "r²SCAN+U can choose the wrong magnetic order, or give one to a crystal that really has none."], "caution": "Some of these results are doubtful; see the notes after them.", "values": {"infrared_active_lines": 3, "strongest_line_cm-1": 462, "its_intensity_km_per_mol": 394, "total_intensity_km_per_mol": 1095, "highest_polar_longitudinal_frequency_cm-1": 636, "lines": [{"frequency_cm-1": 197, "symmetry": "B2g", "relative_intensity": null, "raman_active": true, "kinetic_energy": "V 82%, O 18%"}, {"frequency_cm-1": 211, "symmetry": "Ag", "relative_intensity": null, "raman_active": true, "kinetic_energy": "V 86%"}, {"frequency_cm-1": 272, "symmetry": "B3g", "relative_intensity": null, "raman_active": true, "kinetic_energy": "V 89%"}, {"frequency_cm-1": 411, "symmetry": "B1u (∥ c)", "relative_intensity": 92, "raman_active": false, "kinetic_energy": "O 76%, V 24%", "motion": "stretches V–O"}, {"frequency_cm-1": 412, "symmetry": "Ag", "relative_intensity": null, "raman_active": true, "kinetic_energy": "O 86%", "motion": "stretches V–O"}, {"frequency_cm-1": 449, "symmetry": "B2u (∥ b)", "relative_intensity": 87, "raman_active": false, "kinetic_energy": "O 76%, V 24%", "motion": "stretches V–O"}, {"frequency_cm-1": 453, "symmetry": "B3g", "relative_intensity": null, "raman_active": true, "kinetic_energy": "O 89%", "motion": "stretches V–O"}, {"frequency_cm-1": 462, "symmetry": "B3u (∥ a)", "relative_intensity": 100, "raman_active": false, "kinetic_energy": "O 76%, V 24%", "motion": "stretches V–O"}, {"frequency_cm-1": 472, "symmetry": "B2g", "relative_intensity": null, "raman_active": true, "kinetic_energy": "O 82%, V 18%", "motion": "stretches V–O"}]}, "structure": {"origin_choice": 2, "cell": {"a": 3.149, "b": 4.299, "c": 2.958}, "sites": [["V", "2a", 0.25, 0.25, 0.2146], ["O", "2b", 0.25, 0.75, 0.2818]], "relaxed_in": "r²SCAN+U (U = 1 eV on V)", "starting_structure": "a calculated one from the Materials Project"}, "ground_state": {"method": "r²SCAN+U", "program": "dft", "energy_above_hull_meV_per_atom": 0, "magnetic_order": "antiferromagnetic"}, "notes_on_the_results": {"notes": ["The second strongest line, at 411 cm⁻¹, is 92% as strong as the strongest, so a small error could make them change places.", "The Born charges, as means over directions and each element's atoms, are 2.13 for V and −2.13 for O.", "The remaining notes are on the crystal's structure and ground state.", "The crystal's relaxation began in space group P4/nmm with 4 atoms in the primitive cell, and didn't keep that symmetry.", "The lowest calculated mixture of competing phases rests on the fitted energy of V, with which that metal's compounds are usually off by 0.1 eV for each of its atoms, and seldom by over 0.3. Alloys and other metal-rich compounds of V are left out in r²SCAN+U, and one of them might lower the mixture."]}, "run_times": {"this_property": ["r²SCAN+U finite-difference Γ-point phonons with their ground state (8 atoms, 200 k-points, spin-polarised): 1.8 min on 16 vCPUs (AMD EPYC).", "r²SCAN+U single point with Berry-phase polarisation, 5 runs (8 atoms, 315 k-points, spin-polarised): 33 to 45 s each on 4 vCPUs (AMD EPYC), summing to 3.4 min.", "r²SCAN+U single point with Berry-phase polarisation, 2 runs (8 atoms, 315 k-points, spin-polarised): 30 to 33 s each on 16 vCPUs (AMD EPYC).", "HSE06 single point (8 atoms, 48 k-points, spin-polarised): 13 s on 16 vCPUs (AMD EPYC).", "HSE06 DFPT permittivity and Born charges with their ground state (8 atoms, 48 k-points, 192-point k-mesh for the field's response in a reduced basis, 576-point k-mesh for the sum of the electric susceptibility, 24-point k-mesh for the exact exchange in that response, spin-polarised): 21 min on 16 vCPUs (AMD EPYC).", "Together these used 6.5 vCPU-hours."]}}